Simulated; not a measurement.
{"material": "A free film of wurtzite (P6₃mc) GaN with (10-10) faces, 6 layers of cations thick, in a 2×1 cell, at its crystal's own lattice, bare, doped with 1 × (1 Y for Ga) in the cell", "series": ["A free film of wurtzite (P6₃mc) GaN with (10-10) faces, 6 layers of cations thick, in a 2×1 cell, at its crystal's own lattice, bare, doped with 1 × (a dopant's neutral group) in the cell. What changes is the dopant."], "method": "Plane-wave PAW DFT in VASP 6.6.1, with static nuclei and a 600 eV cutoff, on a neutral periodic film of Ga23YN24 with 14 Å of vacuum and a dipole correction. It was cut from the crystal's r²SCAN+rVV10 structure (indexed on a cell of 3.185, 3.185 and 5.188 Å at 90.0°, 90.0° and 120.0°), with a face of 6.369 × 5.188 Å at 90.0°. Energies are on a 3×2 k-mesh that is shifted off Γ. Levels are on a 3×4 one with Γ, which can miss a band's edge, and so are HSE06's energies, as differences from r²SCAN+rVV10's. One-shot HSE06 is HSE06's energy and levels on r²SCAN+rVV10's orbitals, without self-consistency. There is no vibrational energy, substrate or electrode. The cell has 24 cation sites, 4 in each layer, so the dopants aren't dilute. At each depth the learned potential PET-MAD, with an electrostatic term of ours, searched their sites and surroundings, from the undoped film's r²SCAN+rVV10 structure. The dopants stay in the named layers of cations, or for an anion beside them, and anything that only balances their charge may lie about a layer further. The middle is only 2 layers under a face's, so it isn't the bulk. It is both central layers, which dopants may share, so the sign of the vacuum's step there can depend on which the search took. r²SCAN+rVV10 relaxed the lowest few, with every atom free and steps from PET-MAD, and the other functionals' values are single points on the lowest that keeps the phase, or failing that the lowest. For the solution energy the undoped film takes up 1 cation of rock-salt YN and gives off 1 cation of wurtzite GaN. By our own mark, a doped film keeps its phase if the bonds of the half of its cations that lie furthest from the dopants are, as vectors, within 0.16 Å of the undoped film's on average.", "known_errors": ["r²SCAN+rVV10's segregation energies, against 4 estimated from annealed surfaces (Y in ZrO2 and Al2O3, Ca in MgO and Mg in Al2O3): 143% off on average (our mark is 50%), and 3 are too large in size; 4 of 4 have the right sign. This missed our marks. Their trends across dopants, and the solution energies, are unchecked.", "The crystals' ionisation energies in HSE06, one-shot or self-consistent, against 9 from photoemission on oxides and GaN: 7% off on average (our mark is 10%), and 3 are too large in size; the changes between them are 71% off (mark 50%), and 24 of 27 go the right way. This missed our marks.", "A search with twice the effort, from another seed, found a lower form, by over 0.05 eV a cell, in 3 of 35 of the dopants' depths that keep their phase. The largest gain was 1.05 eV a cell, or 70% of their mean solution energy.", "In PBEsol, Quantum ESPRESSO's energies for each area differ from VASP's by 1.1% on average, in 82 of our bare films.", "On average over the 22 of our bare GaN films that had both, one-shot HSE06 differs from self-consistent HSE06 by 0.2% in the energy for each area, +0.15 eV (+2.4%) in the ionisation energy and -0.00 eV (-0.1%) in the gap.", "A dopant's own empty level may be further off. One-shot gaps are wider than self-consistent ones by 10% in TiO2, 32% in CeO2, and within 5% of them in our other compounds that had both.", "A doped film often has several nearly tied forms, and which is lowest can change the vacuum's step by 1 eV, or as much as its whole size."], "thickness_at_the_crystal's_density_nm": 1.65, "segregation_energy_eV_per_Y": {"about": "The film's energy with the dopants there, over that with them in its middle.", "in the top layer": {"r²SCAN+rVV10": -1.246, "r²SCAN": -1.213, "PBEsol": -1.057, "LDA": -1.036, "one-shot HSE06": -1.125, "methods_agree_on_the_sign": "yes"}, "in the second layer": {"r²SCAN+rVV10": -0.234, "r²SCAN": -0.235, "PBEsol": -0.209, "LDA": -0.227, "one-shot HSE06": -0.21, "methods_agree_on_the_sign": "yes"}}, "about_the_edges": "Against the vacuum beside each face. The film's own edges are its last filled and first empty levels, wherever in the film they lie.", "the_undoped_film's_own_edges_eV": {"r²SCAN+rVV10": {"top": {"ionisation_energy": 5.92, "electron_affinity": 3.95}, "bottom": {"ionisation_energy": 5.92, "electron_affinity": 3.95}, "gap": 1.97}, "one-shot HSE06": {"top": {"ionisation_energy": 6.5, "electron_affinity": 3.63}, "bottom": {"ionisation_energy": 6.5, "electron_affinity": 3.63}, "gap": 2.87}}, "about_the_sites": "Coordinations are Hoppe's effective ones, with their weighted bond lengths, and charges are Bader's.", "with_the_dopants": {"in the top layer": {"search": "PET-MAD relaxed 176 starts, of which 0 left the phase, and r²SCAN+rVV10 relaxed 1. Of PET-MAD's starts, 2 came from the forms that like dopants or hosts take.", "r²SCAN+rVV10_change_in_the_bonds_far_from_them_A": 0.0, "that_change_in_each_layer_from_the_top_A": [0.23, 0.02, 0.01, 0.0, 0.0, 0.0], "solution_energy_eV_per_Y": {"r²SCAN+rVV10": 0.238, "r²SCAN": 0.236, "PBEsol": 0.337, "LDA": 0.327, "one-shot HSE06": 0.293, "methods_agree_on_the_sign": "yes"}, "change_from_the_undoped_film_in_the_top's_vacuum_over_the_bottom's_eV": {"r²SCAN+rVV10": -2.28, "r²SCAN": -2.31, "PBEsol": -2.17, "LDA": -2.17}, "the_film's_own_edges_eV": {"r²SCAN+rVV10": {"top": {"ionisation_energy": 3.64, "electron_affinity": 1.86}, "bottom": {"ionisation_energy": 5.93, "electron_affinity": 4.15}, "gap": 1.78}, "one-shot HSE06": {"top": {"ionisation_energy": 4.22, "electron_affinity": 1.65}, "bottom": {"ionisation_energy": 6.51, "electron_affinity": 3.94}, "gap": 2.57}}, "r²SCAN+rVV10_sites": [{"what": "Y", "depth_under_the_top_layer_A": -0.83, "coordination": 3.0, "bond_A": 2.186, "bader_charge_e": 2.0}]}, "in the second layer": {"search": "PET-MAD relaxed 176 starts, of which 0 left the phase, and r²SCAN+rVV10 relaxed 2. Of PET-MAD's starts, 2 came from the forms that like dopants or hosts take. The others ended +0.30 eV from this one.", "r²SCAN+rVV10_change_in_the_bonds_far_from_them_A": 0.01, "that_change_in_each_layer_from_the_top_A": [0.21, 0.18, 0.03, 0.01, 0.01, 0.0], "solution_energy_eV_per_Y": {"r²SCAN+rVV10": 1.25, "r²SCAN": 1.214, "PBEsol": 1.185, "LDA": 1.135, "one-shot HSE06": 1.208, "methods_agree_on_the_sign": "yes"}, "change_from_the_undoped_film_in_the_top's_vacuum_over_the_bottom's_eV": {"r²SCAN+rVV10": -0.56, "r²SCAN": -0.56, "PBEsol": -0.5, "LDA": -0.5}, "the_film's_own_edges_eV": {"r²SCAN+rVV10": {"top": {"ionisation_energy": 5.38, "electron_affinity": 3.58}, "bottom": {"ionisation_energy": 5.94, "electron_affinity": 4.14}, "gap": 1.8}, "one-shot HSE06": {"top": {"ionisation_energy": 5.96, "electron_affinity": 3.28}, "bottom": {"ionisation_energy": 6.52, "electron_affinity": 3.83}, "gap": 2.69}}, "r²SCAN+rVV10_sites": [{"what": "Y", "depth_under_the_top_layer_A": 2.21, "coordination": 3.9, "bond_A": 2.233, "bader_charge_e": 2.0}]}, "in the middle": {"search": "PET-MAD relaxed 177 starts, of which 0 left the phase, and r²SCAN+rVV10 relaxed 2. Of PET-MAD's starts, 3 came from the forms that like dopants or hosts take. The others ended +0.04 eV from this one.", "r²SCAN+rVV10_change_in_the_bonds_far_from_them_A": 0.02, "that_change_in_each_layer_from_the_top_A": [0.01, 0.02, 0.04, 0.17, 0.11, 0.05], "solution_energy_eV_per_Y": {"r²SCAN+rVV10": 1.484, "r²SCAN": 1.449, "PBEsol": 1.394, "LDA": 1.362, "one-shot HSE06": 1.418, "methods_agree_on_the_sign": "yes"}, "change_from_the_undoped_film_in_the_top's_vacuum_over_the_bottom's_eV": {"r²SCAN+rVV10": 0.2, "r²SCAN": 0.2, "PBEsol": 0.18, "LDA": 0.18}, "the_film's_own_edges_eV": {"r²SCAN+rVV10": {"top": {"ionisation_energy": 5.96, "electron_affinity": 4.02}, "bottom": {"ionisation_energy": 5.76, "electron_affinity": 3.81}, "gap": 1.94}, "one-shot HSE06": {"top": {"ionisation_energy": 6.54, "electron_affinity": 3.71}, "bottom": {"ionisation_energy": 6.34, "electron_affinity": 3.5}, "gap": 2.84}}, "r²SCAN+rVV10_sites": [{"what": "Y", "depth_under_the_top_layer_A": 8.82, "coordination": 4.0, "bond_A": 2.205, "bader_charge_e": 2.0}]}}, "r²SCAN+rVV10_structure_with_the_dopants_in_the_top_layer": {"cell_A": [[6.369, 0.0, 0.0], [0.0, 5.188, 0.0], [0.0, 0.0, 29.1]], "fractional_positions": {"Y": "0.0018 0.4823 0.7595", "N": "0.0018 0.9017 0.7499; 0.5018 0.8752 0.7454; 0.7498 0.3731 0.7126; 0.2537 0.3731 0.7125; 0.7527 0.8776 0.6509; 0.2504 0.8776 0.6509; 0.5016 0.3779 0.6184; 0.0016 0.3755 0.6181; 0.5013 0.8781 0.5560; 0.0013 0.8774 0.5557; 0.2515 0.3775 0.5239; 0.7511 0.3775 0.5239; 0.7512 0.8773 0.4610; 0.2515 0.8773 0.4610; 0.0013 0.3774 0.4293; 0.5013 0.3774 0.4293; 0.0014 0.8757 0.3663; 0.5014 0.8757 0.3663; 0.2513 0.3776 0.3345; 0.7514 0.3776 0.3345; 0.7515 0.8712 0.2710; 0.2515 0.8712 0.2710; 0.5014 0.3763 0.2405; 0.0014 0.3763 0.2405", "Ga": "0.5017 0.5314 0.7320; 0.7544 0.9940 0.7163; 0.2492 0.9940 0.7163; 0.7544 0.5024 0.6490; 0.2489 0.5024 0.6490; 0.5015 0.0005 0.6197; 0.0015 0.9987 0.6192; 0.5013 0.5015 0.5553; 0.0013 0.5012 0.5550; 0.7509 0.0010 0.5243; 0.2517 0.0010 0.5243; 0.2514 0.5006 0.4606; 0.7512 0.5007 0.4606; 0.0014 0.0014 0.4297; 0.5014 0.0014 0.4297; 0.0013 0.4977 0.3656; 0.5013 0.4977 0.3656; 0.7514 0.0033 0.3362; 0.2513 0.0033 0.3362; 0.7514 0.4952 0.2682; 0.2514 0.4952 0.2682; 0.5015 0.0300 0.2492; 0.0015 0.0300 0.2492"}}, "run_times": ["a crystal's r²SCAN+rVV10 relaxation in VASP, with steps from PET-MAD, 2 runs (2 to 4 atoms): 271 to 391 s each on 8 vCPUs (AMD EPYC).", "a search of the faces with the learned potential PET-MAD, 4 runs (24 to 48 atoms): 117 to 303 s each on 16 vCPUs (AMD EPYC, Intel Xeon).", "a film's r²SCAN+rVV10 relaxation in VASP, with steps from PET-MAD, 8 runs (24 to 48 atoms): 318 to 1,117 s each on 16 vCPUs (AMD EPYC, Intel Xeon).", "a search of the dopants' sites with the learned potential PET-MAD, 6 runs (48 atoms): 55 to 80 s each on 32 vCPUs (AMD EPYC, Intel Xeon).", "a search of the dopants' sites with the learned potential PET-MAD, 3 runs (48 atoms): 49 to 59 s each on 8 vCPUs (AMD EPYC).", "a film's single points in VASP, in r²SCAN+rVV10, r²SCAN, PBEsol and the LDA, with Bader's charges by critic2, 4 runs (48 atoms): 1,535 to 1,843 s each on 16 vCPUs (AMD EPYC, Intel Xeon).", "a film's one-shot HSE06 single point in VASP, after one in r²SCAN+rVV10, 4 runs (48 atoms): 1,517 to 2,288 s each on 16 vCPUs (AMD EPYC, Intel Xeon).", "a crystal's single points in VASP, in r²SCAN+rVV10, r²SCAN, PBEsol and the LDA, with Bader's charges by critic2, 3 runs (2 to 8 atoms): 160 to 286 s each on 8 vCPUs (AMD EPYC, Intel Xeon).", "a crystal's one-shot HSE06 single point in VASP, after one in r²SCAN+rVV10 (8 atoms): 245 s on 16 vCPUs (Intel Xeon).", "a crystal's one-shot HSE06 single point in VASP, after one in r²SCAN+rVV10, 2 runs (2 to 4 atoms): 147 to 320 s each on 8 vCPUs (AMD EPYC, Intel Xeon)."]}